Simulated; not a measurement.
{"formula": "FeTi4(PO4)6", "space_group": "P-1", "property": "relaxed structure and formation energy", "method": {"name": "r²SCAN+U (U = 2.5 eV on Fe and 1.4 eV on Ti)", "program": "dft", "known_error": "On oxides and halides with a U in our tests, it missed measured formation enthalpies by 0.03 eV per atom and volumes by 1% on average. Its competing phases and elements may have used any of our builds. Put on one zero, their energies agreed within 0.13 meV per atom in nine of ten, but about one magnetic run in fifty ended in another state."}, "notes": ["A learned potential took the relaxation's first steps, and DFT finished it. No distortion of lower symmetry was looked for, except any that an order of spins or orbitals brings, so the crystal may be unstable against one.", "The hull is built from a list of measured and predicted phases of these elements, in the same method. Most of those were relaxed by a learned potential and then loosely by DFT, which in a few left the potential's cell as it was.", "The energies of the metals with a U, and of O₂, F₂ and Cl₂, each have a shift that is fitted to measured formation enthalpies.", "A label such as Ti1 counts that element's sites, in the structure's order.", "The crystal's structure is within 0.1 Å of space group R-3.", "The formation energy is relative to Fe's fitted energy, Ti's fitted energy, black P (measured enthalpies usually start from red P or else from white P, which lies higher) and O₂'s fitted energy.", "Our list of phases has no other structure of this formula, so none was compared.", "In our tests on oxides, the gap in r²SCAN with a U missed measured ones by 0.5 eV on average, and was about as often too wide as too narrow.", "r²SCAN+U can choose the wrong magnetic order, or give one to a crystal that really has none.", "With a U, an order of the d orbitals can distort a crystal far more than it really does."], "caution": "Some of these results are doubtful; see the notes after them.", "structure": {"cell": {"a": 8.478, "b": 8.512, "c": 8.514, "alpha": 60.6, "beta": 60.71, "gamma": 60.7}, "sites": [["Fe", "1a", 0, 0, 0], ["Ti", "2i", 0.1448, 0.146, 0.1466], ["Ti", "2i", 0.3673, 0.3676, 0.3679], ["P", "2i", 0.0315, 0.7528, 0.4555], ["P", "2i", 0.2469, 0.5437, 0.9687], ["P", "2i", 0.4547, 0.0302, 0.7532], ["O", "2i", 0.0109, 0.1837, 0.3823], ["O", "2i", 0.0508, 0.9202, 0.2642], ["O", "2i", 0.0824, 0.7373, 0.9459], ["O", "2i", 0.1325, 0.301, 0.506], ["O", "2i", 0.1821, 0.383, 0.0091], ["O", "2i", 0.2219, 0.591, 0.4419], ["O", "2i", 0.2604, 0.0499, 0.9186], ["O", "2i", 0.2994, 0.5036, 0.1338], ["O", "2i", 0.3844, 0.0118, 0.1806], ["O", "2i", 0.4104, 0.5562, 0.7797], ["O", "2i", 0.4422, 0.2204, 0.5913], ["O", "2i", 0.4948, 0.867, 0.6986]], "relaxed_in": "r²SCAN+U (U = 2.5 eV on Fe and 1.4 eV on Ti)", "before_relaxation": {"source": "a calculated one from the Materials Project", "space_group": "R-3", "cell": {"a": 8.649, "c": 21.214}, "sites": [["Fe", "3a", 0, 0, 0], ["Ti", "6c", 0, 0, 0.1466], ["Ti", "6c", 0, 0, 0.3648], ["P", "18f", 0.0063, 0.2909, 0.7468], ["O", "18f", 0.0069, 0.1904, 0.8078], ["O", "18f", 0.0156, 0.8351, 0.9203], ["O", "18f", 0.0275, 0.1977, 0.689], ["O", "18f", 0.0371, 0.2021, 0.4146]]}}, "values": {"formation_energy_eV_per_atom": -2.76, "energy_above_hull_meV_per_atom": 0, "band_gap_eV": 2.37, "gap_is_direct": true, "least_direct_gap_eV": 2.37, "density_g_per_cm3": 3.08, "volume_Å3_per_atom": 12.6, "magnetic_order": "ferromagnetic", "kind_of_order_is_decided_in_this_method": false, "net_moment_μB_per_formula_unit": 4.0, "dimensions_of_bonding": 3, "is_polar": false, "nearest_neighbours_Å": {"P–O": 1.51, "Ti–O": 1.86, "Fe–O": 2.16}, "neighbours": {"Fe": "6 O (2 at 2.16 and 4 at 2.21 Å)", "Ti1 and Ti2": "6 O at 1.86 to 2.08 Å [TiO₆ octahedron, uneven bonds, angles 78 to 98°]", "P1, P2 and P3": "4 O at 1.51 to 1.55 Å", "O1, O4, O5, O6, O8, O9, O10, O11 and O12": "1 P at 1.51 to 1.54 Å and 1 Ti at 1.86 to 1.96 Å (P–O–Ti 143 to 161°)", "O2, O3 and O7": "1 P at 1.55 Å, 1 Ti at 2.04 to 2.08 Å and 1 Fe at 2.16 to 2.21 Å"}, "shortest_distances_of_other_pairs_Å": {"Fe–Ti": 3.02}, "lowest_mixture_of_other_formulas": [{"formula": "TiP2O7", "space_group": "P2_1/c", "share_of_atoms": 0.571, "formation_energy_eV_per_atom": -2.761, "structure_is_by_analogy": true}, {"formula": "FeTi2O2(PO4)2", "space_group": "P2_1/c", "share_of_atoms": 0.429, "formation_energy_eV_per_atom": -2.744, "structure_is_from": "the Materials Project"}], "energy_above_that_mixture_meV_per_atom": -6}, "notes_on_the_results": {"notes": ["Another state ties with parallel spins, which are shown by convention.", "The crystal's relaxation began in space group R-3 with 35 atoms in the primitive cell, and didn't keep that symmetry.", "Through its 6 O, Fe shares faces with 2 Ti, and corners with 6 P. Through its 6 O, Ti1 shares a face with 1 Fe, and corners with 6 P. Through its 6 O, Ti2 shares corners with 6 P. Through its 4 O, each P shares corners with 1 Fe and 4 Ti.", "The relaxed crystal is itself among the listed phases, one from the Materials Project, and the Materials Project or the COD lists a sample in its space group.", "The magnetic order is undecided, since the lowest states are too close to rank with confidence. The spins lie 8.5 Å or more apart and hardly couple, so they would be paramagnetic at all but the lowest temperatures.", "Occupations of the d shells' natural orbitals, out of 1 for each spin, with U = 2.5 eV on Fe and 1.4 eV on Ti: Fe, majority 1.00 × 2, 0.99 × 3 and minority 0.98, 0.09, 0.07, 0.02 × 2; Ti1, 0.27 × 2, 0.18, 0.17, 0.14 in both spins; Ti2, 0.27, 0.26, 0.17 × 2, 0.16 in both spins.", "The electrons with a U may settle in several states, and this is the lowest that a search found in this cell. The orbitals with a U have less symmetry than the starting structure, and the atoms were free to follow.", "The band gap is direct, at a point near k = (0.13, 0, 0.2). Both edges of the gap belong to the minority spin. The valence bands are as high at the zone-boundary point k = (0, 0, 0.5), to within 0.01 eV. Here k is in the reciprocal axes of the conventional cell."]}, "run_times": {"relaxation_and_ground_state": ["The learned potential PET-OMat, first guess at the structure, which DFT may not use (35 atoms): 10 s on 4 vCPUs (AMD EPYC).", "r²SCAN+U single point (35 atoms, 3×3×3 k-mesh, spin-polarised): 17 s on 16 vCPUs (AMD EPYC).", "r²SCAN+U search for the lowest filling of the orbitals, 3 runs (35 atoms, spin-polarised, light settings): from 3.2 min (9 k-points) to 8.6 min (8 k-points) on 4 vCPUs (AMD EPYC), summing to 16 min.", "r²SCAN+U single point, 19 runs: from 8 s (35 atoms, 3×3×3 k-mesh, light settings) to 96 s (70 atoms, 12 k-points, spin-polarised, light settings) on 16 vCPUs (AMD EPYC), summing to 13 min.", "r²SCAN+U relaxation, 6 runs (spin-polarised): from 77 s (35 atoms, 3×3×3 k-mesh, 7 steps) to 5.4 min (70 atoms, 72 k-points, 2 steps) on 16 vCPUs (AMD EPYC), summing to 19 min.", "r²SCAN+U single point with band energies, 2 runs (35 atoms, 144 k-points, spin-polarised): 71 s (bands at 38 k-points) and 96 s (bands at 120 k-points) on 16 vCPUs (AMD EPYC).", "Together these used 10 vCPU-hours."]}}